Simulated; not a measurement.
{"material": "amorphous SiO₂/largely crystalline HfO₂ with an oxide layer of 50% Dy and 50% Ti", "family": "dipole layers between amorphous silica and largely crystalline hafnia", "design": {"dopant": "Dy", "codopant": "Ti", "share": 50}, "added_cations_1e14_per_cm2": {"Dy": 3.63, "Ti": 3.63}, "method": "Learned potentials made this structure. NEP89 quenched the two films, and PET-MAD relaxed them, and then, with every mass set to 25 u, melted the middle of the stack at 5000 K, held it at 3200 K for 4.5 ps, cooled it to 1400 K in 9 ps and then to 100 K, and relaxed it. r²SCAN in our DFT code at 500 eV (PAW, Γ point, dipole correction) then relaxed it for up to 12 steps, towards 0.12 eV/Å. Atoms tagged 0 stayed where the potentials put them, and those tagged 2 moved as one body. The undoped stacks' and crystalline oxides' values were calculated beforehand in our DFT code, with the same PAW files. A threshold shift is the vacuum step of a blank, which is the same stack with a layer of HfO₂, less this stack's. The learned potential is poor for open 4f shells, so it melted Y in place of Dy, and only the DFT relaxation tells the two apart. There Dy is trivalent, with its 4f electrons held in the core, so their levels are left out of the gap.", "check_against_measurements": "This method missed its check: for six elements, differences between mean shifts were 0.32 V off, where 0.25 was allowed and predicting no change gives 0.44. That supports a large change's direction, and not its size. The other quantities are unchecked. Measured with Dy alone, in other stacks: about −0.25 V from a 1 nm cap, of which an unknown share reached the interface (Van Elshocht et al., Journal of Vacuum Science and Technology B 27, 209, 2009). Measured with Ti alone, in other stacks: about +0.25 V for 1 nm of its oxide (Maeng et al., Applied Physics Letters 96, 082905, 2010).", "limits": "There is no silicon channel, gate metal or fixed charge, and the layer was put at the interface by hand. The potentials have no explicit long-range electrostatics. PET-MAD's energies favour large dipoles more than r²SCAN's do, so it probably exaggerates differences between layers. The slab's free faces can set its gap. The melt's height is fixed by an assumed volume for each oxide, which the added thickness mostly repeats.", "note": "This is one small glass. Its step scatters from glass to glass by 0.6 to 1.2 V, depending on the layer, so only the mean of many is a prediction. A state's shares are as our DFT code divides it among the atoms, and another division would give other shares.", "caution": "Some of these results are doubtful; see the notes after them.", "zero_of_the_shifts": "The blank only adds HfO₂ to HfO₂, which should shift nothing, yet its vacuum step lies 0.26 ± 0.05 V from that of the stack with no layer, for an unknown cause. So the zero of these shifts is unsure by about that much, and those from the blank were mostly more negative than the measured ones. This layer's mean shift is negative from the blank and positive from the stack with no layer, so the calculation doesn't show which way it moves a threshold.", "threshold_shift_of_all_cells_V": {"mean": -0.219, "standard_error": 0.068, "cells": 127, "mean_from_the_stack_with_no_layer": 0.053}, "r2SCAN": {"vacuum_step_hafnia_less_silica_eV": -1.297, "slab_gap_eV": 3.456, "highest_filled_state_shares": {"O": 0.95, "Si": 0.01, "Hf": 0.03, "Ti": 0.0, "Dy": 0.01}, "lowest_empty_state_shares": {"O": 0.19, "Si": 0.0, "Hf": 0.04, "Ti": 0.76, "Dy": 0.01}, "threshold_shift_V": 0.523, "largest_force_left_eV_per_angstrom": 0.076, "dopants": {"Dy": {"effective_coordination_number": 5.23, "oxygen_bond_angstrom": 2.255, "share_of_its_oxygens_on_Si": 0.4, "share_of_its_oxygens_on_Hf": 0.6}, "Ti": {"effective_coordination_number": 3.81, "oxygen_bond_angstrom": 1.853, "share_of_its_oxygens_on_Si": 0.29, "share_of_its_oxygens_on_Hf": 0.47}}, "Si_O_Si_bridges": 41, "oxygens_on_one_Si": 14, "O_O_bonds": 0}, "structure_from_the_learned_potentials": {"cell_angstrom": [10.5, 10.5, 29.0], "elements": "O O O O O O Si O O O O Si O Si O O O O O O Si Si O O O Si O O Si Si O O Si O O O Si Si O O O Si O Si O Si O O O O O Si Si Si O O Si Si O Si O Si O Si O O O Si O O O Si O O O Hf O O O Hf Hf Hf O O O Hf Hf O O O O O O O O O O O Hf O O Hf O Hf O Hf O O Hf Hf O O Hf O O Hf Hf Hf O O O O O Hf Hf Hf O O O O O O Hf O O O Hf Hf O O Hf Hf O O O O O Ti Dy O Dy O Dy O Ti O O O O O O Ti Ti O O Dy", "tags": "1000110101101101010001000110101111010011010010111001100011011011001000101211222212112122121222211111122121122121211221122221211112122112111222121111111111111111111111", "positions_angstrom": [[0.312, 5.572, 13.258], [0.661, 9.747, 8.207], [6.392, 0.08, 5.942], [7.056, 6.276, 7.832], [9.263, 8.107, 14.808], [6.892, 3.887, 9.675], [3.548, 4.322, 8.454], [8.404, 10.43, 13.103], [1.014, 5.761, 5.584], [1.983, 7.991, 9.363], [1.792, 7.297, 15.248], [2.032, 4.522, 5.883], [5.538, 8.659, 13.354], [6.533, 9.88, 9.918], [0.21, 8.219, 6.089], [8.797, 2.163, 9.522], [8.786, 9.761, 6.932], [3.644, 5.313, 9.733], [6.623, 9.384, 8.356], [3.448, 2.837, 9.101], [7.683, 5.137, 8.762], [4.636, 8.708, 12.034], [4.848, 4.446, 7.484], [6.923, 8.059, 6.006], [3.56, 4.6, 5.231], [0.631, 7.038, 9.404], [4.944, 4.698, 12.036], [0.083, 6.417, 7.995], [1.817, 9.656, 9.319], [8.781, 2.547, 7.956], [7.653, 8.883, 10.564], [2.553, 5.569, 12.218], [1.799, 10.155, 12.277], [3.19, 9.371, 12.399], [0.452, 0.403, 5.828], [0.949, 3.492, 11.744], [10.4, 6.648, 6.385], [6.131, 1.59, 6.509], [0.713, 5.784, 10.435], [8.836, 7.415, 12.265], [1.228, 3.154, 5.434], [1.01, 5.11, 11.874], [7.602, 1.926, 7.068], [0.953, 1.858, 6.395], [9.963, 8.0, 9.969], [5.069, 4.354, 5.878], [8.175, 6.105, 10.014], [5.193, 9.545, 10.746], [5.431, 3.665, 14.478], [2.431, 1.623, 7.004], [10.278, 2.245, 7.449], [1.069, 2.538, 13.078], [7.416, 2.445, 10.364], [3.51, 1.493, 8.196], [5.62, 2.829, 5.557], [5.017, 1.381, 7.663], [8.567, 7.555, 10.653], [5.349, 5.002, 13.594], [8.871, 6.285, 5.899], [3.922, 5.708, 11.286], [1.288, 10.172, 10.74], [7.275, 6.494, 6.24], [7.612, 2.537, 11.973], [9.882, 3.803, 16.267], [2.263, 4.556, 7.495], [8.531, 4.134, 7.824], [6.648, 1.011, 10.058], [10.399, 9.663, 6.761], [6.222, 5.468, 5.485], [3.064, 0.186, 9.006], [0.636, 9.371, 13.098], [7.186, 9.444, 6.821], [7.493, 9.231, 19.979], [4.045, 10.278, 23.757], [2.102, 3.892, 18.18], [9.262, 8.079, 19.566], [9.281, 2.631, 21.755], [7.541, 7.838, 23.711], [7.547, 10.281, 23.76], [5.792, 3.879, 23.339], [5.842, 2.829, 19.587], [7.544, 1.22, 22.234], [3.309, 4.716, 16.221], [4.1, 9.086, 16.206], [4.043, 2.585, 23.706], [2.334, 7.95, 19.677], [4.047, 6.465, 22.233], [9.294, 0.101, 21.946], [10.069, 2.114, 13.521], [4.042, 5.028, 23.765], [0.748, 9.182, 19.236], [2.287, 2.625, 21.754], [0.548, 5.025, 23.769], [9.289, 7.879, 21.754], [5.796, 0.102, 21.942], [7.497, 4.023, 19.633], [7.311, 1.587, 15.034], [5.885, 4.194, 17.486], [2.359, 2.51, 19.666], [7.494, 6.771, 19.726], [0.525, 6.747, 20.126], [5.797, 9.13, 23.332], [5.79, 2.628, 21.751], [2.198, 5.56, 14.654], [7.542, 5.03, 23.769], [9.221, 2.865, 19.652], [4.123, 1.524, 20.114], [0.538, 2.583, 23.71], [9.291, 3.88, 23.344], [5.706, 8.099, 19.5], [5.796, 5.349, 21.949], [0.592, 1.451, 20.099], [7.544, 6.468, 22.239], [4.065, 6.794, 20.12], [5.496, 6.715, 17.977], [2.298, 9.127, 23.332], [0.548, 6.462, 22.237], [7.638, 0.16, 18.561], [3.818, 9.177, 19.058], [2.303, 7.874, 21.747], [7.537, 2.587, 23.712], [4.051, 7.836, 23.705], [9.296, 5.353, 21.957], [3.934, 5.291, 18.05], [4.044, 1.216, 22.232], [5.958, 2.584, 16.062], [4.327, 1.432, 16.326], [7.445, 6.489, 16.182], [0.329, 4.034, 19.952], [0.553, 7.833, 23.704], [9.31, 1.368, 18.278], [2.296, 5.347, 21.947], [9.295, 9.132, 23.337], [7.536, 1.466, 20.172], [9.12, 9.369, 17.978], [0.546, 10.274, 23.762], [7.42, 5.612, 17.945], [0.555, 5.336, 18.493], [6.007, 9.55, 17.906], [2.292, 0.099, 21.943], [0.543, 1.215, 22.236], [2.294, 3.879, 23.339], [9.554, 6.746, 18.043], [5.797, 7.878, 21.747], [4.408, 7.222, 11.386], [8.684, 3.963, 15.216], [0.422, 5.125, 16.18], [9.401, 8.944, 13.236], [8.692, 5.938, 14.271], [0.226, 2.464, 16.37], [2.356, 2.602, 16.276], [2.22, 6.6, 18.149], [0.23, 8.108, 16.424], [6.36, 1.691, 17.952], [8.301, 1.701, 13.503], [0.815, 10.149, 16.606], [2.262, 1.126, 18.12], [1.885, 3.382, 14.209], [6.658, 5.93, 13.67], [9.246, 4.165, 17.803], [4.176, 4.003, 19.553], [4.277, 10.234, 17.42], [0.454, 0.304, 18.179], [1.923, 1.182, 12.8], [4.222, 6.047, 14.238], [5.576, 7.581, 15.176]]}, "structure_after_r2SCAN": {"cell_angstrom": [10.5, 10.5, 29.0], "elements": "O O O O O O Si O O O O Si O Si O O O O O O Si Si O O O Si O O Si Si O O Si O O O Si Si O O O Si O Si O Si O O O O O Si Si Si O O Si Si O Si O Si O Si O O O Si O O O Si O O O Hf O O O Hf Hf Hf O O O Hf Hf O O O O O O O O O O O Hf O O Hf O Hf O Hf O O Hf Hf O O Hf O O Hf Hf Hf O O O O O Hf Hf Hf O O O O O O Hf O O O Hf Hf O O Hf Hf O O O O O Ti Dy O Dy O Dy O Ti O O O O O O Ti Ti O O Dy", "tags": "1000110101101101010001000110101111010011010010111001100011011011001000101211222212112122121222211111122121122121211221122221211112122112111222121111111111111111111111", "positions_angstrom": [[0.366, 5.397, 13.033], [0.661, 9.747, 8.207], [6.392, 0.08, 5.942], [7.056, 6.276, 7.832], [9.219, 8.041, 14.686], [6.902, 3.897, 9.675], [3.548, 4.322, 8.454], [8.498, 10.516, 13.065], [1.014, 5.761, 5.584], [2.035, 7.98, 9.29], [1.806, 7.147, 14.973], [2.032, 4.522, 5.883], [5.666, 8.616, 13.286], [6.564, 9.897, 9.912], [0.21, 8.219, 6.089], [8.814, 2.172, 9.523], [8.786, 9.761, 6.932], [3.648, 5.371, 9.662], [6.623, 9.384, 8.356], [3.448, 2.837, 9.101], [7.683, 5.137, 8.762], [4.728, 8.657, 11.998], [4.848, 4.446, 7.484], [6.923, 8.059, 6.006], [3.56, 4.6, 5.231], [0.681, 7.046, 9.357], [4.976, 4.604, 11.868], [0.083, 6.417, 7.995], [1.838, 9.636, 9.292], [8.781, 2.547, 7.956], [7.707, 8.911, 10.538], [2.633, 5.6, 12.115], [1.883, 10.042, 12.25], [3.226, 9.178, 12.366], [0.452, 0.403, 5.828], [1.242, 3.415, 11.446], [10.4, 6.648, 6.385], [6.131, 1.59, 6.509], [0.796, 5.748, 10.306], [8.91, 7.43, 12.198], [1.228, 3.154, 5.434], [1.138, 5.019, 11.683], [7.602, 1.926, 7.068], [0.953, 1.858, 6.395], [10.015, 7.997, 9.937], [5.069, 4.354, 5.878], [8.206, 6.115, 9.992], [5.225, 9.562, 10.736], [5.593, 3.551, 14.22], [2.431, 1.623, 7.004], [10.278, 2.245, 7.449], [1.279, 2.443, 12.77], [7.438, 2.459, 10.362], [3.51, 1.493, 8.196], [5.62, 2.829, 5.557], [5.017, 1.381, 7.663], [8.609, 7.572, 10.603], [5.491, 4.919, 13.387], [8.871, 6.285, 5.899], [4.014, 5.708, 11.195], [1.308, 10.066, 10.738], [7.275, 6.494, 6.24], [7.676, 2.587, 11.964], [9.964, 3.58, 15.874], [2.263, 4.556, 7.495], [8.531, 4.134, 7.824], [6.675, 1.024, 10.069], [10.399, 9.663, 6.761], [6.222, 5.468, 5.485], [3.064, 0.186, 9.006], [0.682, 9.374, 13.118], [7.186, 9.444, 6.821], [7.507, 9.044, 19.587], [4.092, 10.106, 23.356], [2.161, 3.717, 17.846], [9.295, 7.868, 19.179], [9.328, 2.459, 21.354], [7.588, 7.665, 23.31], [7.594, 10.108, 23.358], [5.839, 3.706, 22.938], [5.865, 2.6, 19.208], [7.591, 1.048, 21.833], [3.411, 4.522, 15.926], [4.111, 8.899, 15.901], [4.09, 2.413, 23.305], [2.41, 7.804, 19.272], [4.094, 6.293, 21.832], [9.341, -0.071, 21.544], [10.272, 2.002, 13.104], [4.088, 4.856, 23.364], [0.87, 8.99, 18.66], [2.334, 2.452, 21.353], [0.594, 4.852, 23.368], [9.336, 7.706, 21.352], [5.843, -0.07, 21.541], [7.55, 3.802, 19.275], [7.481, 1.493, 15.01], [5.933, 3.881, 17.244], [2.424, 2.321, 19.287], [7.564, 6.568, 19.384], [0.594, 6.613, 19.73], [5.844, 8.958, 22.93], [5.837, 2.456, 21.35], [2.336, 5.454, 14.392], [7.589, 4.857, 23.368], [9.259, 2.648, 19.254], [4.16, 1.315, 19.732], [0.584, 2.41, 23.308], [9.338, 3.707, 22.942], [5.768, 7.887, 19.096], [5.843, 5.177, 21.548], [0.62, 1.289, 19.696], [7.591, 6.296, 21.838], [4.119, 6.594, 19.705], [5.577, 6.466, 17.59], [2.345, 8.955, 22.931], [0.595, 6.29, 21.835], [7.662, -0.074, 18.144], [3.968, 9.008, 18.704], [2.35, 7.702, 21.346], [7.584, 2.414, 23.311], [4.098, 7.663, 23.304], [9.342, 5.18, 21.556], [3.989, 5.102, 17.758], [4.091, 1.044, 21.83], [5.94, 2.379, 15.761], [4.316, 1.206, 15.859], [7.561, 6.133, 15.874], [0.301, 3.891, 19.543], [0.6, 7.661, 23.302], [9.312, 1.152, 17.877], [2.343, 5.174, 21.545], [9.342, 8.959, 22.936], [7.569, 1.265, 19.753], [9.139, 9.13, 17.606], [0.592, 10.102, 23.361], [7.501, 5.341, 17.654], [0.618, 5.163, 18.103], [6.156, 9.174, 17.375], [2.339, -0.074, 21.542], [0.59, 1.042, 21.835], [2.34, 3.706, 22.938], [9.587, 6.519, 17.688], [5.844, 7.705, 21.346], [4.584, 7.181, 11.304], [8.917, 3.683, 14.65], [0.492, 4.901, 15.873], [9.418, 8.996, 13.174], [8.818, 5.854, 13.98], [0.304, 2.244, 16.049], [2.436, 2.447, 15.922], [2.295, 6.417, 17.788], [0.298, 8.011, 16.174], [6.14, 1.28, 17.635], [8.492, 1.834, 13.46], [0.801, 10.069, 16.146], [2.32, 0.965, 17.74], [2.013, 3.321, 13.926], [6.798, 5.837, 13.36], [9.214, 3.917, 17.35], [4.205, 3.791, 19.245], [4.442, 10.077, 17.045], [0.522, 0.206, 17.728], [2.169, 1.088, 12.66], [4.396, 5.958, 14.093], [5.774, 7.464, 15.07]]}, "notes_on_the_results": {"known_limit": "Where our DFT code holds a lanthanide's 4f shell in the core, it uses pslibrary's PAW files with an added f projector. That projector was set by agreement with VASP, so a repeat in VASP isn't wholly independent. "}, "run_times": ["melt and quench of 2 cells with the learned potential PET-MAD, 64 runs (166 atoms): 2,446 to 5,198 s each on 4 vCPUs (AMD EPYC, Intel Xeon).", "r²SCAN relaxation in our DFT code, 127 runs (166 atoms): 114 to 1,018 s each on 16 vCPUs (AMD EPYC, Intel Xeon).", "HSE06 single point in our DFT code, 4 runs (166 atoms): 541 to 1,932 s each on 16 vCPUs (AMD EPYC, Intel Xeon)."]}